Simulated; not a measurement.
{"formula": "(NH4)2C8O4F4", "space_group": "C2/m", "property": "refractive index and optical absorption", "method": {"name": "r²SCAN+rVV10 by independent particles, moved to HSE06's gap, without excitons, local fields, phonons or spin–orbit coupling", "program": "dft", "known_error": "In our tests on three crystals of molecules or rare-gas atoms the refractive index was 6 to 9% too high, partly because their relaxed cells are denser than the measured ones."}, "notes": ["Local fields, which are strong in a molecule or a molecular ion, would lower the index most along its bonds, and can halve the birefringence, though they hardly changed a carbonate's.", "The onsets rest on HSE06's gap, which is too narrow in such crystals, and leave out excitons, which lower a real edge and so take back much of that error, or reverse it. In our two tests, that gap lay 0.3 and 0.4 eV above the measured edge of absorption.", "Coordinates of k are in the reciprocal axes of the conventional cell.", "The remaining notes are on the crystal's structure and ground state.", "In a crystal of molecules, the gap in r²SCAN+rVV10 was typically 35 to 45% narrower than by G₀W₀ in our tests."], "structure": {"cell": {"a": 6.636, "b": 19.613, "c": 3.515, "beta": 92.63}, "sites": [["C", "4g", 0, 0.0726, 0], ["C", "4g", 0, 0.1495, 0], ["C", "8j", 0.1688, 0.0353, 0.1248], ["H", "8j", 0.0742, 0.2619, 0.6949], ["H", "8j", 0.1057, 0.3228, 0.3688], ["O", "8j", 0.1568, 0.1789, 0.8998], ["N", "4h", 0, 0.2939, 0.5], ["F", "8j", 0.1653, 0.433, 0.7374]], "relaxed_in": "r²SCAN+rVV10", "starting_structure": "a measured one from the Crystallography Open Database"}, "values": {"refractive_index_at_long_wavelengths": 1.71, "electronic_permittivity": 2.92, "refractive_index_at_589_nm": 1.75, "refractive_index_at_589_nm_by_polarisation": {"at 5° from c": 1.52, "nearly perpendicular to the bc plane": 1.83, "along b": 1.86}, "birefringence_at_long_wavelengths": 0.299, "birefringence_at_589_nm": 0.341, "abbe_number": 25, "onset_of_direct_absorption_at_1_per_μm_eV": 4.47, "onset_above_band_gap_eV": 0.19, "onset_of_direct_absorption_at_10_per_μm_eV": 4.49, "direct_absorption_at_589_nm_per_μm": 0, "efficiency_of_an_ideal_solar_cell_0.5_μm_thick_by_direct_absorption_percent": 0.0}, "ground_state": {"method": "r²SCAN+rVV10", "program": "dft", "energy_above_hull_meV_per_atom": 203, "magnetic_order": "none"}, "notes_on_the_results": {"notes": ["Every transition is moved up by 0.92 eV, which makes the least direct gap 4.47 eV, as in HSE06. The band gap in HSE06 is 4.28 eV, and without phonons nothing is absorbed between the two.", "The transition across r²SCAN+rVV10's least direct gap, at a point near k = (0.43, 0.92, −0.5), is weak: its Kane energy 2|p|²/m is 0.48 eV, as a mean over polarisations. The first transition at that point whose mean Kane energy is 1 eV or more lies 1.34 eV higher. But absorption is strong just above that gap, so the transition across the least direct gap doesn't describe the edge.", "Some polarisation reaches 1 per μm at 4.47 eV, and at 4.99 eV all of them do, a spread of 0.52 eV. The first polarisation lies at 14° from a and the last at 25° from c, 76° apart.", "Up to 11 eV, the mean ε₂, smoothed by 0.1 eV, has 5 peaks, of which the lowest in energy and the most prominent are 3.6 at 5.0 eV, 2.6 at 5.8 eV, 4.9 at 6.2 eV and 3.0 at 7.8 eV.", "The remaining notes are on the crystal's structure and ground state.", "Its volume ends 6% smaller than in the measured structure from which it began. The calculation leaves out thermal and zero-point expansion."]}, "run_times": {"this_property": ["HSE06 single point with band energies (26 atoms, 32 k-points, bands at 4 k-points): 20 s on 16 vCPUs (AMD EPYC).", "r²SCAN+rVV10 single point with independent-particle optics (26 atoms, 72 k-points, 110 bands, k·p interpolation between the k-points): 19 s on 16 vCPUs (AMD EPYC).", "r²SCAN+rVV10 single point with independent-particle optics (26 atoms, 72 k-points, 1 k-point for the optics, 39 empty bands): 11 s on 16 vCPUs (AMD EPYC).", "Together these used 13 vCPU-minutes."]}}